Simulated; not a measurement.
{"formula": "Ca4Al6O12(SO4)", "space_group": "I-43m", "property": "relaxed structure and formation energy", "method": {"name": "r²SCAN", "program": "dft", "known_error": "On oxides and halides in our tests, it missed measured formation enthalpies by 0.07 eV per atom and volumes by 1% on average. Its competing phases and elements may have used any of our builds. Put on one zero, their energies agreed within 0.13 meV per atom in nine of ten, but about one magnetic run in fifty ended in another state."}, "notes": ["A learned potential took the relaxation's first steps, and DFT finished it. No distortion of lower symmetry was looked for, except any that an order of spins or orbitals brings, so the crystal may be unstable against one.", "The hull is built from a list of measured and predicted phases of these elements, in the same method. Most of those were relaxed by a learned potential and then loosely by DFT, which in a few left the potential's cell as it was.", "A label such as O1 counts that element's sites, in the structure's order.", "The formation energy is relative to fcc Ca, fcc Al, orthorhombic S₈ and O₂ molecules.", "The relaxed crystal is itself among the listed phases, one from the Materials Project.", "The gap in r²SCAN is typically 20 to 30% too narrow, by our tests."], "values": {"formation_energy_eV_per_atom": -3.066, "energy_above_hull_meV_per_atom": 53, "cohesive_energy_eV_per_atom": 5.97, "band_gap_eV": 4.75, "gap_is_direct": true, "least_direct_gap_eV": 4.75, "density_g_per_cm3": 2.5, "volume_Å3_per_atom": 15.03, "magnetic_order": "none", "dimensions_of_bonding": 3, "is_polar": false, "nearest_neighbours_Å": {"S–O": 1.48, "Al–O": 1.74, "Ca–O": 2.32}, "neighbours": {"Ca": "7 O (1 at 2.32, 3 at 2.33 and 3 at 3.00 Å)", "Al": "4 O at 1.74 Å [AlO₄ tetrahedron, angles 104 to 120°]", "S": "4 O at 1.48 Å", "O1": "1 S at 1.48 Å and 1 Ca at 2.32 Å", "O2": "2 Al at 1.74 Å (143° apart) and 2 Ca at 2.33 and 3.00 Å"}, "shortest_distances_of_other_pairs_Å": {"Al–Al": 3.3, "Ca–Al": 3.31}, "lowest_mixture_of_other_formulas": [{"formula": "CaAl2O4", "space_group": "P2_1/m", "share_of_atoms": 0.778, "formation_energy_eV_per_atom": -3.327, "structure_is_from": "the Materials Project"}, {"formula": "CaSO4", "space_group": "Cmcm", "share_of_atoms": 0.222, "formation_energy_eV_per_atom": -2.392, "structure_is_from": "the Materials Project"}], "energy_above_that_mixture_meV_per_atom": 53}, "measured": ["Measured on Ca4Al6SO16 (cubic): density 2.61 g/cm³.", "Measured on Ca4Al6(SO4)O12 (ye'elimite, I4132): density 2.61 g/cm³ (measured specific gravity).", "Measured on Ca4Al6O12(SO4) (mainly orthorhombic ye'elimite with minor cubic polymorph, Pcc2): formation enthalpy -8524 kJ/mol (powder, 298.15 K).", "Measured on Ca4Al6O12(SO4) (mainly orthorhombic ye'elimite with minor cubic polymorph, Pcc2): formation enthalpy -8524 kJ/mol, or -3.272 eV/atom (powder, 298.15 K).", "Measured on Ca4Al6SO16 (I23): volume 14.37 Å³/atom (diffraction)."], "structure": {"cell": {"a": 9.328}, "sites": [["Ca", "8c", 0.2356, 0.2356, 0.2356], ["Al", "12d", 0.25, 0.5, 0], ["S", "2a", 0, 0, 0], ["O", "8c", 0.0918, 0.0918, 0.0918], ["O", "24g", 0.157, 0.157, 0.5372]], "relaxed_in": "r²SCAN", "before_relaxation": {"source": "a calculated one from the Alexandria database", "space_group": "I-43m", "cell": {"a": 9.415}, "sites": [["Ca", "8c", 0.2328, 0.2328, 0.2328], ["Al", "12d", 0.25, 0.5, 0], ["S", "2a", 0, 0, 0], ["O", "8c", 0.0914, 0.0914, 0.0914], ["O", "24g", 0.1562, 0.1562, 0.5398]]}}, "notes_on_the_results": {"notes": ["Through its 7 O, Ca shares edges with 6 Al, and corners with 6 Ca and 1 S. Through its 4 O, Al shares edges with 4 Ca, and corners with 4 Al (Al–O–Al 143°). Through its 4 O, S shares corners with 4 Ca.", "Another structure of this formula, one from the Materials Project in space group Aem2, lies 43 meV per atom below the crystal. That structure has a formation energy of −3.109 eV per atom and 14.3 Å³ per atom, and is listed with 108 atoms in its primitive cell. On its own mesh of k-points, that structure's gap is 5.1 eV in r²SCAN.", "No moments survive from a start with parallel spins.", "The band gap is direct, at Γ."]}, "run_times": {"relaxation_and_ground_state": ["The learned potential PET-MAD, first guess at the structure, which DFT may not use (27 atoms): 15 s on 4 vCPUs (Intel Xeon).", "r²SCAN single point, 2 runs (27 atoms): 21 s (3×3×3 k-mesh, spin-polarised) and 48 s (5×5×5 k-mesh) on 4 vCPUs.", "r²SCAN relaxation (27 atoms, 3×3×3 k-mesh, 5 steps): 15 s on 4 vCPUs (AMD EPYC).", "r²SCAN single point with band energies (27 atoms, 3×3×3 k-mesh, bands at 22 k-points): 10 s on 16 vCPUs (AMD EPYC).", "r²SCAN single point with band energies (27 atoms, 3×3×3 k-mesh, bands at 2 k-points): 33 s on 4 vCPUs (Intel Xeon).", "Together these used 11 vCPU-minutes."]}}